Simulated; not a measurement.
{"formula": "K2PtCl6", "space_group": "Fm-3m", "property": "point defect", "of": {"defect": "Yb on Pt's site"}, "method": {"name": "r²SCAN+rVV10 supercell at one k-point, searched from several starting structures in PBEsol, corrected for its size, and set against HSE06's band edges", "program": "VASP 6.6.1, with our DFT code for the band edges and the permittivity, and pydefect 0.10.1 for the correction", "known_error": "Levels of a 4f shell weren't checked against measurement, but in r²SCAN Eu's lay 1.1 and 2.9 eV nearer the valence band, in two crystals, than an empirical model of spectra puts them; formation energies were 0.5 eV off for Schottky and Frenkel pairs, nearly all in halides, and a like calculation of neutral oxygen vacancies was 0.8 eV off."}, "notes": ["Charges from +2 to −2 were calculated, in a supercell of 54 atoms whose images lie 11.8 Å apart. There, at one mean-value k-point, away from Γ, VASP relaxed 16 defect structures with PBEsol, and then, with r²SCAN+rVV10, the best at each charge that the defect held. A relaxation stops, often at its first step in the second functional, once it is predicted to gain under 4 meV more in the first or 8 meV in the second, and that gain is counted. One that runs out of steps may have up to 50 meV left. The size correction (after Kumagai and Oba) uses a static permittivity of 6.7.", "Each charge's spin was chosen at a k-point that splits degenerate levels, and in PBEsol unless another came close there, so a higher one may be the true one. Only the nearest neighbours are listed, so longer bonds may be left out.", "The remaining notes are on the crystal's structure and ground state.", "In our tests on compounds of Rh, Ir, Pd, Pt or Au with oxygen or a halogen, the gap in r²SCAN+rVV10 was typically 30 to 50% narrower than HSE06's, which may itself be too wide.", "With spin–orbit coupling a gap in r²SCAN+rVV10 is usually too narrow, so it needn't be nearer the real one than the gap without."], "caution": "Some of these results are doubtful; see the notes after them.", "values": {"stable_charges": null, "transition_levels": null, "formation_energy_with_fermi_level_at_valence_band_top_eV": null, "formation_energy_with_fermi_level_in_mid_gap_eV": null}, "structure": {"cell": {"a": 9.661}, "sites": [["K", "8c", 0.25, 0.25, 0.25], ["Pt", "4a", 0, 0, 0], ["Cl", "24e", 0.2407, 0, 0]], "relaxed_in": "r²SCAN+rVV10", "starting_structure": "a measured one from the Crystallography Open Database"}, "ground_state": {"method": "r²SCAN+rVV10", "program": "our DFT code", "energy_above_hull_meV_per_atom": 0, "magnetic_order": "none"}, "notes_on_the_results": {"notes": ["The band edges are HSE06's, by our DFT code, 3.1 eV apart. Aligned by the mean electrostatic potential, HSE06's valence-band top lies 0.73 eV below r²SCAN+rVV10's, and its conduction-band bottom 0.40 eV above r²SCAN+rVV10's, whose gap is 1.93 eV with the supercell's settings. These values leave out spin–orbit coupling, which narrows the ground state's gap by 0.13 eV. Unless it is said below, a deep level stays put while those edges move, so its depth changes by that edge's shift.", "The defect's levels aren't settled, since at a charge of +2, 0, −1 and −2 a run didn't finish or didn't settle.", "The study goes on without counting those runs of the defect, so none of the numbers below is settled. That leaves no calculated state at a charge of −2, though one there may be stable. It may lie far lower, so any formation energy below may be far too high, and any charge beyond those that were calculated is a guess. As the Fermi level rises through the gap, the defect's charge goes from 0 to −1. (0/−1) lies 1.04 eV above the valence-band top and 2.02 eV below the conduction-band bottom. But one of the defect's orbitals is on the border between those that move with their band edge and those that don't, which leaves its donor level and its deepest level unsettled.", "At a charge of −1, with one unpaired electron and 89% of the atoms' spin on one Yb, it has 6 Cl at 2.55 Å, where Pt had 6 Cl at 2.33 Å. At a charge of 0, with two unpaired electrons and 50% of the atoms' spin on one Yb, it has 6 Cl at 2.53 Å, where Pt had 6 Cl at 2.33 Å.", "Formation energy, not settled: 1.66 eV with the Fermi level in mid-gap (2.15 eV at the valence-band top and 0.13 eV at the conduction-band bottom), with chemical potentials, counted from the elements at 0 K, of −6.82 eV for Yb and 0.00 eV for Pt, in equilibrium with elemental Pt, solid KCl from the Materials Project and solid K₃YbCl₆ (structure by analogy). By these energies the crystal can't form from Cl₂ at 1000 K and 1 bar (−1.20 eV for Cl), so the growth that needs the least of that gas is taken, whether or not it is the best.", "At a charge of 0 the defect can capture an electron from the conduction-band bottom, which frees 2.02 eV. Its luminescence isn't settled, since its levels aren't, so these numbers are only for information. The atoms then move, by 1.6 amu^½ Å in mass-weighted distance, and give 0.30 eV to phonons, so the emission peaks at 1.72 eV. Of that relaxation, 0.22 eV is the correction for the cell's size, mostly for the ions' polarisation beyond it. The motion and its forces are only those within the cell. They relax too little within the cell for the phonons' energy to be told from noise, but by a classical estimate the band is 0.29 eV wide at half its height at 300 K. As it came, that energy is 28 meV, for a Huang–Rhys factor of 10.9, which is only for information. The two states' parabolas cross 2.5 eV up, which is the classical barrier to capture without light. Any error in HSE06's gap passes into these energies.", "At a charge of +2, 0, −1 and −2 at least one starting structure didn't settle, or rearranged the whole cell, and is left out. Where Yb has a partly filled d or f shell, its levels are less sure, since r²SCAN misplaces such a shell. At a charge of +2 a state with two unpaired electrons lay lowest in PBEsol, but had some of its charge in a band. So the one that was kept, with no unpaired electrons, may be an excited state, and that charge more stable than it seems. Spin–orbit coupling is left out, though it is strong in the f shell of Yb.", "The remaining notes are on the crystal's structure and ground state.", "An estimate puts this formula's other structure higher. It rests on a stored DFT result in our DFT code's r²SCAN, shifted by a fit to the scale of our DFT code's r²SCAN+rVV10. Only the shift depends on a structure that a learned potential relaxed."]}, "run_times": {"this_property": ["Our DFT code, r²SCAN single point, 2 runs (9 atoms): 4 s (4×4×4 k-mesh) and 6 s (6×6×6 k-mesh) on 4 vCPUs (AMD EPYC).", "Our DFT code, r²SCAN single point with band energies, 2 runs (9 atoms, 4×4×4 k-mesh): 5 s (bands at 20 k-points) and 6 s (bands at 3 k-points) on 4 vCPUs (AMD EPYC).", "Our DFT code, HSE06 single point (9 atoms, 4×4×4 k-mesh): 14 s on 16 vCPUs (Intel Xeon).", "Our DFT code, r²SCAN single point with band energies (9 atoms, 5×5×5 k-mesh, bands at 4 k-points): 5 s on 4 vCPUs (Intel Xeon).", "Our DFT code, r²SCAN DFPT Γ-point phonons, permittivity and Born charges with their ground state (9 atoms, 4×4×4 k-mesh, further k-points of its own for the field's response): 19 s on 16 vCPUs (Intel Xeon).", "pydefect, finite-size charge corrections, 12 runs: 1 to 3 s each on 4 vCPUs (AMD EPYC), summing to 24 s.", "Its runs, timed or not, include those on the perfect crystal, and any on an element, but not those behind its hull of competing phases."]}}